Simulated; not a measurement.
{"property": "core-level binding energies and their shifts (XPS)", "surface": "α-cristobalite SiO₂(101) with 4.9 single silanols per nm²", "species": "ZrF4 (zirconium tetrafluoride), adsorbed whole. Its Zr is bonded to 2 O of the surface. It accepts 2 hydrogen bonds.", "structure_from": "r²SCAN+rVV10 in our DFT code relaxed it, after a search with a learned potential. It's the lowest structure found in which the adsorbate stays whole, and its reactions, which may lead lower, weren't searched for. In that functional it lies at -1.61 eV from the clean slab and the free adsorbate.", "series": ["Core levels after adsorption of compounds of Zr on α-cristobalite SiO₂(101) with 4.9 single silanols per nm², changing the ligands", "Core levels after adsorption of the compounds MF4 on α-cristobalite SiO₂(101) with 4.9 single silanols per nm², changing the central atom M", "Core levels after adsorption of ZrF4 on the metals, nitrides and oxides that meet in selective deposition, changing the surface"], "slab": "The slab was cut from the bulk crystal, with two sheets of tetrahedra. Its lowest layers are held at the bulk's places, and their cut bonds are capped with H. Its top was annealed with the learned potential PET-MAD-S 1.6, and r²SCAN+rVV10 then chose among several forms. Here its cell has 64 O, 32 Si, 16 H, Zr and 4 F in all, on 1.63 nm², which makes 0.61 of the added species per nm².", "definition": "A binding energy is the energy that takes one electron out of that atom's core shell, with the other electrons relaxed and the nuclei held, as in the main line of an X-ray photoelectron spectrum (XPS). It counts from the clean face's vacuum level, with the substrate's own lines held where they are on the clean face, as spectra are aligned in practice. A measured spectrum counts from the sample's Fermi level, and so lies several eV lower, so it's the distances between the lines here, the substrate's included, that compare with one. A shift is this line less the other, so that a positive one is a higher binding energy. Its initial-state part is the change in the depth of the shell's Kohn–Sham level without a hole, and its final-state part is the rest, which is negative where the hole is better screened. Satellites, multiplets and vibrations are left out.", "method": "Plane-wave PAW DFT in VASP 6.6.1, in r²SCAN, HSE06 and PBEsol, all on that one structure, with a cutoff of 450 eV, real-space projectors, Gaussian smearing of 0.05 eV, the Γ point, and the Coulomb kernel cut off across the vacuum. The PAW files are O, Si_GW, H, Zr_sv and F. Each energy is the difference of two self-consistent total energies, with and without the hole (ΔSCF). The hole is spherical and has no spin, and the rest of the core is frozen. The runs have no spin. The electron leaves the slab. Our own classical correction turns the thin slab, with a hole in every cell, into a thick solid with one hole. It treats the hole as a charge in a layered dielectric (after Komsa and Pasquarello, Phys. Rev. Lett. 110, 095505, 2013), whose permittivity is the slab's own answer to a field in r²SCAN. With a hole the bands' fillings are held, with few or no empty bands, so VASP's warnings of too few bands and of their order are expected. The energy is minimised until a step gains under 3 meV, or for at most 16 steps (twice, if those still gain over 30), in PBEsol from the ground state's orbitals, and then in each other functional from the last one's. That aims at the state which grows out of the ground state, though where the hole pulls an empty level down, electrons can drift into it. Charges are Bader's, from critic2, and count the hole's own. They're only a rough guide to a shift, since a hole makes its atom's basin swell, and the border between two atoms of one element moves easily. So a species' gain of Bader electrons overstates what the hole draws from the slab, most of all where its atom is bonded to the surface. A bond here is a distance within about 0.4 Å of the sum of two covalent radii.", "scale": "The calculation gives only differences, so each functional is made to match one measured line of each element, which no shift depends on: Zr 3d5/2 at 178.8 eV from the Fermi level in zirconium (as given by the X-Ray Data Booklet), with HSE06 made to match r²SCAN on ZrCl4 gas instead; F 1s at 694.31 eV in HF gas (as given by Beach, 1985); O 1s at 539.9 eV in H2O gas (as given by Ozaki et al., 2016); Si 2p3/2 at 107.1 eV in SiH4 gas (our estimate from the 107.3 eV that Ozaki et al., 2016 give for Si 2p, which we take for the doublet's centre). ", "known_errors": "Our lab check was on OH, water and small molecules on oxides, half of them on TiO₂. r²SCAN missed 14 measured shifts between two lines of one element in one sample by 0.30 eV on average, or 11% of their mean size (HSE06 by 0.31 eV and PBEsol by 0.29 eV), and by 1.1 at most, and had the right sign in 14 of the 14 of 0.2 eV or more. It missed 4 distances between lines of unlike elements by 0.34 eV on average, or 0.16% (HSE06 by 0.26 eV and PBEsol by 0.53 eV), and by 0.5 at most. That met our own marks. It had no case like this one, with such a species on this sort of substrate, so these values' errors may be larger. A transition metal's own line in a compound is less sure: r²SCAN missed 6 measured shifts of Ti, Cr, Fe and Co between gases by 0.45 eV on average, or 18% (HSE06 by 0.30 eV). The scale of Zr is set in a metallic crystal, and carries over to other materials less well. On such scales r²SCAN's binding energies of gases were off from measurements by -0.1 to +0.1 eV for Sn, -1.2 to -0.3 eV for Ti, -1.1 to -0.3 eV for Cr, +0.3 to +0.4 eV for Fe and +0.2 to +0.9 eV for Co (at most 0.3%), and no other element was tested. A distance between such a line and another element's has that error too, and shifts between like compounds should be surer. On the molecules by which we chose the PAW files, r²SCAN's shifts differed on average from those of all-electron PySCF, whose whole core relaxes, by 0.05 eV for Zr (2%; 4 molecules; 0.05 eV in the final-state part alone), 0.03 eV for F (3%; 8 molecules; 0.01 eV in the final-state part alone), 0.03 eV for O (2%; 8 molecules; 0.05 eV in the final-state part alone) and 0.18 eV for Si (7%; 6 molecules; 0.11 eV in the final-state part alone). In tests on a few insulators and semiconductors, a line moved by 0.03 eV on average and 0.16 at most with the holes twice as far apart, at the same coverage (21 holes, in PBEsol); by 0.03 eV on average and 0.10 at most with a thicker slab (9 holes, in PBEsol); by 0.01 eV on average and 0.08 at most with a finer k-mesh (15 holes, in PBEsol); by 0.03 eV on average and 0.13 at most with a cutoff of 600 eV and exact projectors (9 holes, in r²SCAN). Between our thin slabs of one compound, the distance of the substrate's own lines from each other varies by up to about 0.4 eV (0.7 in SrTiO₃). No shift of a surface species from a free molecule was checked against measurements, and such a one also has the error of the face's vacuum level. The lines are for this coverage, and include the field of the species in the other cells. In three PBEsol tests outside metals, a quarter of the coverage moved a line by 0.14 to 0.37 eV, or 14 to 27% of the species' change to the vacuum level. A line also depends on its structure: bonds 0.02 Å shorter moved one molecule's Hf 4f by 0.22 eV.", "substrate": {"about": "Its own lines are of a hole on one atom near the clean slab's middle, which is only 4 Å under its outermost atoms, moved by their initial-state shifts to the mean of that element's atoms there.", "binding_energy_eV": {"Si 2p3/2": {"r²SCAN": 108.64, "HSE06": 108.69, "PBEsol": 108.4}, "O 1s": {"r²SCAN": 537.97, "HSE06": 537.95, "PBEsol": 537.94}}, "electronic_permittivity_in_the_slab's_middle_in_r²SCAN": 2.2, "change_of_the_vacuum_level_from_the_clean_face's_in_r²SCAN_eV": 0.52}, "lines": [{"line": "Zr 3d5/2", "atom": "Zr1", "which_is": "Zr in ZrF4, bonded to 4 F, and to 2 O of the surface", "atoms_like_it_with_itself": 1, "bond_lengths_ang": {"F": [1.89, 1.91, 1.96, 1.98], "surface O": [2.4, 2.41]}, "height_over_the_clean_face's_outermost_heavy_atom_ang": 1.5, "binding_energy_eV": {"r²SCAN": 189.24, "HSE06": 189.35, "PBEsol": 188.83}, "shifts": [{"from": "free ZrF4's Zr bonded to 4 F", "eV": {"r²SCAN": -1.41, "HSE06": -1.42, "PBEsol": -1.47}, "initial-state_part_in_r²SCAN_eV": -0.38, "final-state_part_in_r²SCAN_eV": -1.03}], "in_r²SCAN": {"bader_charge_without_and_with_the_hole_e": [2.79, 2.96], "species'_gain_of_bader_electrons_with_the_hole": 0.2, "correction_for_the_hole's_images_already_included_eV": 2.22}}, {"line": "F 1s", "atom": "F2", "which_is": "F in ZrF4, bonded to Zr", "atoms_like_it_with_itself": 4, "bond_lengths_ang": {"Zr": [1.91]}, "height_over_the_clean_face's_outermost_heavy_atom_ang": 2.7, "binding_energy_eV": {"r²SCAN": 690.93, "HSE06": 690.89, "PBEsol": 690.93}, "shifts": [{"from": "free ZrF4's F bonded to Zr", "eV": {"r²SCAN": -1.49, "HSE06": -1.54, "PBEsol": -1.51}, "initial-state_part_in_r²SCAN_eV": -0.73, "final-state_part_in_r²SCAN_eV": -0.76}], "in_r²SCAN": {"bader_charge_without_and_with_the_hole_e": [-0.69, 0.05], "species'_gain_of_bader_electrons_with_the_hole": 0.11, "range_of_the_like_atoms'_initial-state_shifts_from_this_one_eV": [-0.05, 0.09], "correction_for_the_hole's_images_already_included_eV": 2.31}}, {"line": "O 1s", "atom": "O3", "which_is": "surface O bonded to H and Si, and to Zr of the species", "atoms_like_it_with_itself": 2, "bond_lengths_ang": {"H": [0.97], "Si": [1.66], "species Zr": [2.41]}, "height_over_the_clean_face's_outermost_heavy_atom_ang": 0.1, "binding_energy_eV": {"r²SCAN": 539.64, "HSE06": 539.65, "PBEsol": 539.54}, "shifts": [{"from": "the substrate's own line", "eV": {"r²SCAN": 1.67, "HSE06": 1.7, "PBEsol": 1.6}, "initial-state_part_in_r²SCAN_eV": 1.16, "final-state_part_in_r²SCAN_eV": 0.51}], "in_r²SCAN": {"bader_charge_without_and_with_the_hole_e": [-1.45, -0.9], "range_of_the_like_atoms'_initial-state_shifts_from_this_one_eV": [0.0, 0.21], "correction_for_the_hole's_images_already_included_eV": 2.07}}], "agreement_of_the_functionals": {"shifts_whose_sign_they_agree_on": 3, "shifts_whose_sign_they_disagree_on": 0, "their_mean_span": "0.07 eV, or 4% of the shifts' mean size"}, "clean_face's_top_atoms'_binding_energies_in_r²SCAN_eV": ["O bonded to H and Si, 0.3 Å deep: 538.52", "O bonded to 2 Si, 1.3 Å deep: 538.13", "O bonded to 2 Si, 1.9 Å deep: 538.04", "O bonded to 2 Si, 2.9 Å deep: 537.98"], "structure": {"about": "In Å, with z along the outward normal. The atoms with lines are numbered, and the rest of the species and the slab's nearest atoms follow.", "cell_ang": [[12.857, 0.0, 0.0], [-2.052, 12.692, 0.0], [0.0, 0.0, 21.0]], "atoms": ["Zr1 0.00 0.00 0.00", "F2 1.49 0.06 1.20", "O3 1.86 0.54 -1.43", "F 0.30 -1.76 -0.81", "F -1.44 -0.38 1.18", "F -0.41 1.91 -0.31", "H 2.65 0.38 -0.89", "Si 2.11 1.16 -2.95", "H 1.58 -2.70 -1.36", "H -1.35 3.15 -0.97", "H -2.00 0.89 -1.71", "O -1.54 0.05 -1.84", "O 0.74 1.94 -3.28", "O 3.38 2.14 -2.86", "O -2.03 3.62 -1.49", "O 2.28 -3.21 -1.81", "O 2.29 -0.03 -4.02", "O -0.89 -1.93 -3.44", "Si -1.75 -0.59 -3.37"]}, "run_times": ["the ground state of a slab in VASP, in PBEsol and then r²SCAN and then HSE06, with its answer to a field (117 atoms): 1,188 s on 16 vCPUs (AMD EPYC).", "a core hole of a slab in VASP, in PBEsol and then r²SCAN and then HSE06, 3 runs (117 atoms): 691 to 892 s each on 16 vCPUs (AMD EPYC)."]}